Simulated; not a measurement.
{"formula": "NiPt4Zn5", "space_group": "P4/mmm", "property": "relaxed structure and formation energy", "method": {"name": "r²SCAN", "program": "our DFT code", "known_error": "On alloys and other crystals with few anions or none in our tests, it missed measured formation enthalpies by 0.05 eV per atom and volumes by 1.5% on average. Its competing phases and elements may have used any of our builds. Put on one zero, their energies agreed within 0.13 meV per atom in nine of ten, but about one magnetic run in fifty ended in another state."}, "notes": ["A learned potential took the relaxation's first steps, and DFT finished it. No distortion of lower symmetry was looked for, except any that an order of spins or orbitals brings, so the crystal may be unstable against one.", "The values with spin–orbit coupling rest on a further run, with no atom moved. All the others leave it out. In our tests on six compounds, our DFT code and VASP differed by 0.01 eV per atom on average in the coupling's effect on the formation energy.", "The hull is built from a list of measured and predicted phases of these elements, in the same method. Most of those were relaxed by a learned potential and then loosely by DFT, which in a few left the potential's cell as it was.", "In our tests the cohesive energies of 22 transition metals missed by 0.4 eV per atom on average, and a compound carries its elements' errors in proportion.", "The states at the Fermi level are averaged over about 0.1 eV.", "A label such as Pt1 counts that element's sites, in the structure's order.", "The formation energy is relative to ferromagnetic fcc Ni, fcc Pt and hcp Zn.", "Our list of phases has no other structure of this formula, so none was compared."], "structure": {"cell": {"a": 2.84, "c": 16.915}, "sites": [["Ni", "1a", 0, 0, 0], ["Pt", "2g", 0, 0, 0.1893], ["Pt", "2g", 0, 0, 0.3966], ["Zn", "1d", 0.5, 0.5, 0.5], ["Zn", "2h", 0.5, 0.5, 0.0874], ["Zn", "2h", 0.5, 0.5, 0.2932]], "relaxed_in": "r²SCAN", "before_relaxation": {"source": "a calculated one from the Alexandria database", "space_group": "P4/mmm", "cell": {"a": 2.866, "c": 17.255}, "sites": [["Ni", "1a", 0, 0, 0], ["Pt", "2g", 0, 0, 0.1898], ["Pt", "2g", 0, 0, 0.3967], ["Zn", "1d", 0.5, 0.5, 0.5], ["Zn", "2h", 0.5, 0.5, 0.0878], ["Zn", "2h", 0.5, 0.5, 0.2931]]}}, "values": {"formation_energy_eV_per_atom": -0.547, "energy_above_hull_meV_per_atom": 14, "cohesive_energy_eV_per_atom": 4.02, "band_gap_eV": 0.0, "states_at_fermi_level_per_eV_per_atom": 0.24, "unenhanced_sommerfeld_coefficient_mJ_per_K2_per_mol_of_atoms": 0.56, "density_g_per_cm3": 14.19, "volume_Å3_per_atom": 13.65, "magnetic_order": "none", "formation_energy_with_spin_orbit_eV_per_atom": -0.521, "band_gap_with_spin_orbit_eV": 0.0, "states_at_fermi_level_with_spin_orbit_per_eV_per_atom": 0.24, "dimensions_of_bonding": 3, "is_polar": false, "nearest_neighbours_Å": {"Ni–Zn": 2.49, "Pt–Zn": 2.65}, "neighbours": {"Ni": "8 Zn at 2.49 Å and 4 Ni at 2.84 Å", "Pt1": "8 Zn (4 at 2.65 and 4 at 2.67 Å) and 4 Pt at 2.84 Å", "Pt2": "8 Zn at 2.66 Å and 4 Pt at 2.84 Å [cuboctahedron]", "Zn1": "8 Pt at 2.66 Å and 4 Zn at 2.84 Å [cuboctahedron]", "Zn2": "4 Ni at 2.49 Å, 4 Pt at 2.65 Å and 4 Zn at 2.84 Å", "Zn3": "8 Pt (4 at 2.66 and 4 at 2.67 Å) and 4 Zn at 2.84 Å [cuboctahedron]"}, "shortest_distances_of_other_pairs_Å": {"Ni–Pt": 3.2}, "lowest_mixture_of_other_formulas": [{"formula": "PtZn", "space_group": "P4/mmm", "share_of_atoms": 0.6, "formation_energy_eV_per_atom": -0.632, "structure_is_from": "the Materials Project"}, {"formula": "NiPtZn2", "space_group": "I4/mmm", "share_of_atoms": 0.4, "formation_energy_eV_per_atom": -0.454, "structure_is_from": "OQMD"}], "energy_above_that_mixture_meV_per_atom": 14}, "notes_on_the_results": {"notes": ["The relaxed crystal is itself among the listed phases, one from Alexandria.", "No lower state came from starting with parallel or opposed spins."]}, "run_times": {"relaxation_and_ground_state": ["The learned potential PET-OMat, first guess at the structure, which DFT may not use (10 atoms): 7 s on 4 vCPUs (AMD EPYC).", "Our DFT code, r²SCAN single point, 6 runs (10 atoms): from 12 s (64 k-points, spin-polarised) to 23 s (288 k-points, spin-polarised, light settings) on 4 vCPUs (AMD EPYC), summing to 1.8 min.", "Our DFT code, r²SCAN single point, 4 runs (20 atoms, 144 k-points, spin-polarised, light settings): 11 to 20 s each on 16 vCPUs, summing to 59 s.", "Our DFT code, r²SCAN relaxation (10 atoms, 324 k-points, 6 steps): 10 s on 16 vCPUs (AMD EPYC).", "Our DFT code, r²SCAN single point with band energies (10 atoms, 392 k-points, bands at 175 k-points): 13 s on 16 vCPUs (AMD EPYC).", "Our DFT code, r²SCAN single point with density of states (10 atoms, 162 k-points, 1,296-point k-mesh for the density of states): 26 s on 4 vCPUs (AMD EPYC).", "Our DFT code, r²SCAN+SOC single point with density of states (10 atoms, 162 k-points, 1,296-point k-mesh for the density of states): 28 s on 16 vCPUs (AMD EPYC).", "Together these used 39 vCPU-minutes."]}}